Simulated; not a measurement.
{"formula": "CsAl3(Se2O5)3(SeO3)2", "space_group": "P-62c", "property": "orbital make-up of the electronic states", "method": {"name": "r²SCAN, with Löwdin's projections of the states", "program": "our DFT code", "known_error": "In our tests on 61 crystals, our DFT code and VASP agreed within 0.05 eV on a centre and 1 point on a share nine times in ten, but another choice of orbitals often changes a share by 10 to 60% of itself, and typically moves a centre by 0.1 eV, or by 0.3 for an early metal's d and 0.7 for a metal's p."}, "notes": ["Our DFT code projects the states on free atoms' orbitals, made orthogonal by Löwdin's method, and our own script averages over energy, so counts and shares are approximate.", "A shell's centre is the mean energy of the middle 80% of its filled states, over all its element's atoms, and its marks are the means around their 10% and 90% points. Its count includes its share of the bonds, so a formally empty shell has one too.", "What a shell has below the lowest energy that is counted, as in the 2s bands of N, O and F, is left out, so its count can be short.", "Energies are from the valence-band top, and states are counted down to −12 eV, or −17 for Cs 5p. A shell may have gaps between its marks, so its centre is a mean and needn't be a level. Weight in a distant band can pull a mark far out, and the centre too.", "The shares of the highest filled and the lowest empty state are means over any states that are degenerate with them. Those within 0.3 eV can differ, since a flatter band nearby can outweigh that state.", "The rest of the states lies in shells that aren't named, such as most elements' outer s, or in no orbital, as between the atoms. Most metals' empty p shells aren't projected on, so their neighbours' counts and shares take in part of that weight.", "The empty d shell of Cs isn't projected on, so the other atoms' shares take in part of that weight.", "These states are calculated without spin–orbit coupling, which would split Cs 5p and Se 4p.", "The remaining notes are on the crystal's structure and ground state.", "The gap in r²SCAN is typically 20 to 30% too narrow, by our tests."], "values": {"filled_shells": {"Cs 5p": {"electrons_per_atom": 6.0, "centre_eV": -6.03, "lower_mark_eV": -6.4, "upper_mark_eV": -5.4}, "Al 3p": {"electrons_per_atom": 0.7, "centre_eV": -4.99, "lower_mark_eV": -8.1, "upper_mark_eV": -2.2}, "Se 4p": {"electrons_per_atom": 2.1, "centre_eV": -5.07, "lower_mark_eV": -7.0, "upper_mark_eV": -1.4}, "O 2p": {"electrons_per_atom": 4.8, "centre_eV": -2.91, "lower_mark_eV": -6.5, "upper_mark_eV": -0.8}}, "shares_within_0.3_eV_of_the_valence_band_top_percent": {"O 2p": 75, "Se 4p": 12, "Al 3p": 1, "the rest": 13}, "shares_within_0.3_eV_of_the_conduction_band_bottom_percent": {"Se 4p": 57, "O 2p": 27, "Al 3p": 1, "the rest": 16}, "shares_of_the_highest_filled_state_percent": {"O 2p": 77, "Se 4p": 11, "Al 3p": 1, "the rest": 11}, "shares_of_the_lowest_empty_state_percent": {"Se 4p": 54, "O 2p": 24, "Al 3p": 1, "the rest": 21}}, "structure": {"cell": {"a": 10.485, "c": 10.375}, "sites": [["Cs", "2a", 0, 0, 0], ["Al", "6g", 0.4126, 0, 0], ["Se", "4f", "1/3", "2/3", 0.0269], ["Se", "6h", 0.1394, 0.3727, 0.25], ["Se", "6h", 0.4247, 0.3695, 0.25], ["O", "6h", 0.0314, 0.7738, 0.25], ["O", "12i", 0.0279, 0.2924, 0.1241], ["O", "12i", 0.0431, 0.5627, 0.1269], ["O", "12i", 0.1986, 0.5154, 0.5493]], "relaxed_in": "r²SCAN", "starting_structure": "a measured one from the Crystallography Open Database"}, "ground_state": {"method": "r²SCAN", "program": "our DFT code", "energy_above_hull_meV_per_atom": 0, "magnetic_order": "none"}, "notes_on_the_results": {"notes": ["The highest energy at which Cs 5p holds most of the states is −6.01 eV, with no empty range between that and the next filled states."]}, "run_times": {"this_property": ["Our DFT code, r²SCAN single point with density of states (66 atoms, 3×3×3 k-mesh, 6×6×6 k-mesh for the density of states): 4.0 min on 16 vCPUs (AMD EPYC)."]}}